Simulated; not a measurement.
{"property": "how strain changes a point defect's energies", "host": "orthorhombic NiSi", "formula": "NiSi", "defect": "S on a site of Si", "symbol": "S_Si", "method": "Plane-wave PAW DFT, in a supercell of 96 sites with 4×4×4 k-points, Methfessel–Paxton smearing of 0.2 eV and the defect's own symmetry, at 0 K and without vibrations, dispersion or spin–orbit coupling. It started on that site and was rattled and relaxed, and no other site was searched. PBEsol relaxed the atoms to 0.005 eV/Å without strain, and to 0.01 at each strain of the series. r²SCAN and RPBE each moved the atoms again, without strain. Each method has its own lattice and elastic constants, and its cutoff's middle is 390 eV in PBEsol, 570 eV in r²SCAN and 390 eV in RPBE. Each relaxed cell was searched for lower electronic states of that symmetry. A strained one starts from the unstrained structure and magnetic order, so another form may come lower under strain. Dipoles come from the stress less the perfect supercell's, averaged over the defect's own symmetry.", "known_error": "On about 4×4×4 k-points the main method (PBEsol, or RPBE in Fe, Co and Ni) missed 63 measured volumes of solutes and vacancies in elemental metals by just over 25% of their mean size on average, with every clear sign right, which narrowly fails a mark that was set beforehand. It was worst in iron and for both vacancies that were checked, whose contractions came out about twice the measured ones. No compound was checked. The series' departures from straight lines depend on the k-mesh, and are unsure.", "definitions": "Strain and stress are positive in tension. The conventional cell's a lies along x and its b in the plane of x and y, and tensors are listed as xx, yy, zz, yz, xz and xy. The elastic dipole is minus the formation energy's slope in the strain, with the atoms' chemical potentials fixed. The relaxation volume is that energy's slope in the pressure, where 1 Å³ is 6.24 meV/GPa. It's the crystal's change of volume at a fixed number of sites. An atom's listed neighbours are only its nearest, and may leave out bonds that are over about a tenth longer. Under biaxial strain the crystal is a film on the named plane with a free face, and under uniaxial stress a bar along the named direction with free sides, both by linear elasticity.", "notes": ["In this host the slopes under biaxial strain or uniaxial stress depend on the k-mesh, and are rough. In four repeats on a finer k-mesh in this host, a slope under biaxial strain or uniaxial stress moved by 12 to 43% of its record's largest."], "host_crystal": {"space_group": "Pnma", "a_b_c_Å": {"PBEsol": [5.099, 3.359, 5.511], "r²SCAN": [5.111, 3.345, 5.568], "RPBE": [5.213, 3.378, 5.667]}, "volume_per_atom_Å3": {"PBEsol": 11.8, "r²SCAN": 11.9, "RPBE": 12.48}, "bulk_modulus_GPa": {"PBEsol": 182, "r²SCAN": 179, "RPBE": 156}, "elastic_constants_in_PBEsol_GPa": {"C11": 294, "C12": 178, "C13": 100, "C22": 244, "C23": 165, "C33": 246, "C44": 119, "C55": 142, "C66": 141}}, "structure_in_PBEsol": {"point_group_within_0.04_Å": "m", "in_words": "One S has 6 Ni at 2.19 to 2.35 Å, and lies on a site of Si, which in the perfect crystal has 6 neighbours at a mean 2.33 Å.", "nearest_atoms_Å": ["S 0.00 0.00 0.00", "Ni 1.63 0.00 -1.46", "Ni -0.92 0.00 -2.12", "Ni -1.00 -1.64 1.28", "Ni -1.00 1.64 1.28", "Ni 1.53 1.66 0.61", "Ni 1.53 -1.66 0.61"]}, "Bader_charges_and_volumes_in_PBEsol": "S -0.55 e and 14.2 Å³; the perfect host's Ni -0.57 e and 12.2 Å³; the perfect host's Si +0.57 e and 11.4 Å³", "elastic_dipole_eV": {"PBEsol": [1.7, 2.1, 0.9, 0.0, -0.1, 0.0], "r²SCAN": [2.4, 3.0, 1.9, 0.0, -0.1, 0.0], "RPBE": [2.0, 2.8, 1.6, 0.0, -0.1, 0.0]}, "relaxation_volume_Å3": {"PBEsol": 1.2, "r²SCAN": 2.1, "RPBE": 2.1}, "slopes_of_the_formation_energy": {"meV_per_%_of_biaxial_strain": {"(0 0 1)": {"PBEsol": -29, "r²SCAN": -35, "RPBE": -32}}, "meV_per_%_of_strain_under_uniaxial_stress": {"[1 0 0]": {"PBEsol": -1, "r²SCAN": -2, "RPBE": 1}}}, "agreement_of_the_methods": "Each of the defect's volumes and slopes has 3 methods. Of the 2 that aren't close to zero, they agree on every sign, and their range is a median 31% of the largest size.", "series_in_PBEsol": {"hydrostatic_pressure": {"volume_change_%": [-1.5, 0.0, 1.5], "pressure_GPa": [2.82, 0.0, -2.63], "defect": {"change_in_formation_energy_meV": [21, 0, -21], "mean_distance_from_S_to_its_6_nearest_Ni_Å": [2.29, 2.301, 2.313]}}, "biaxial_strain_on_(0 0 1)": {"strain_%": [-2.0, -1.0, 0.0, 1.0, 2.0], "stress_GPa": [-6.68, -3.2, 0.0, 2.91, 5.59], "volume_change_per_unit_strain": 0.92, "defect": {"change_in_formation_energy_meV": [25, 22, 0, -30, -53], "mean_distance_from_S_to_its_6_nearest_Ni_Å": [2.289, 2.295, 2.301, 2.309, 2.316]}}, "uniaxial_stress_along_[1 0 0]": {"strain_%": [-1.0, 0.0, 1.0], "stress_GPa": [-1.74, 0.0, 1.46], "volume_change_per_unit_strain": 0.32, "defect": {"change_in_formation_energy_meV": [1, 0, -4], "mean_distance_from_S_to_its_6_nearest_Ni_Å": [2.299, 2.301, 2.304]}}}, "run_times": ["PBEsol relaxation, in the DFT code (96 atoms): 13 s on 32 vCPUs (AMD EPYC).", "PBEsol relaxation and search for lower states of the perfect supercell, in the DFT code (96 atoms): 40 s on 32 vCPUs (AMD EPYC).", "PBEsol relaxation and search for lower states, in the DFT code (96 atoms): 146 s on 32 vCPUs (AMD EPYC).", "PBEsol relaxations and searches for lower states under strain of the perfect supercell, in the DFT code, 3 runs (96 atoms): 86 to 167 s each on 32 vCPUs (AMD EPYC).", "PBEsol relaxations and searches for lower states under strain, in the DFT code, 3 runs (96 atoms): 235 to 730 s each on 32 vCPUs (AMD EPYC, Intel Xeon).", "r²SCAN relaxation and search for lower states of the perfect supercell, in the DFT code (96 atoms): 93 s on 32 vCPUs (AMD EPYC).", "r²SCAN relaxation and search for lower states, in the DFT code (96 atoms): 588 s on 32 vCPUs (Intel Xeon).", "RPBE relaxation and search for lower states of the perfect supercell, in the DFT code (96 atoms): 44 s on 32 vCPUs (AMD EPYC).", "RPBE relaxation and search for lower states, in the DFT code (96 atoms): 186 s on 32 vCPUs (Intel Xeon)."]}